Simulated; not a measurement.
{"formula": "MoSeS", "space_group": "P6_3mc", "property": "point defect", "of": {"defect": "interstitial H"}, "method": {"name": "DD-RSH-CAM supercell at one k-point, with the atoms held where r²SCAN+rVV10 left them after a search in PBEsol, and corrected for its size", "program": "VASP 6.6.1, with our DFT code for the band gap and the permittivities, and pydefect 0.10.1 for the correction", "known_error": "This sort of defect wasn't checked systematically, but donors' levels deeper than 0.1 eV were 0.4 eV from measured ones on average, and anion vacancies' 0.2 eV."}, "notes": ["Charges from +1 to −1 were calculated, in a supercell of 54 atoms whose images lie 9.7 Å apart. There, at one mean-value k-point, away from Γ, VASP relaxed 13 defect structures with PBEsol, and then, with r²SCAN+rVV10, the best at each charge that the defect held. A relaxation stops, often at its first step in the second functional, once it is predicted to gain under 4 meV more in the first or 8 meV in the second, and that gain is counted. One that runs out of steps may have up to 50 meV left. The size correction (after Kumagai and Oba) uses a static permittivity of 6.4 to 15.8 by axis.", "VASP then ran DD-RSH-CAM on four of the defect's structures and on the perfect cell, with the atoms held. Those are the states that were stable in r²SCAN or might become so, and the hybrid hasn't tested any other charge. The valence-band top is the perfect cell's highest level, moved by r²SCAN's step from its k-point to the true top, and the gap of 1.3 eV is DD-RSH-CAM's by our DFT code. DD-RSH-CAM's share of exact exchange falls from 100% at short range to 8% at long range, which is the inverse of the crystal's electronic permittivity, and is half way between at 0.4 Å. Where a band edge is made of d levels whose shell isn't full, DD-RSH-CAM's gap can be far too wide: by 1 to 3 eV in the monoxides from MnO to NiO (Liu et al., 2020, J. Phys.: Condens. Matter 32, 015502). In our tests it is 0.7 eV too wide in TiO₂, whose shell is empty, and in LiCoO₂, whose cobalt has no moment, it is 6.5 eV where HSE06 gives 4.2.", "Only its likeliest places were calculated, so a lower one may have been missed. Only the nearest neighbours are listed, so longer bonds may be left out."], "caution": "The crystal's structure or ground state is in some doubt; see the notes after the results.", "structure": {"cell": {"a": 3.238, "c": 12.733}, "sites": [["Mo", "2b", "1/3", "2/3", 0], ["Se", "2b", "1/3", "2/3", 0.367], ["S", "2b", "1/3", "2/3", 0.6195]], "relaxed_in": "r²SCAN+rVV10", "starting_structure": "a calculated one from the Open Quantum Materials Database"}, "values": {"host_band_gap_eV": 1.34, "stable_charges": [1, 0], "transition_levels": [{"charges": "+1/0", "above_valence_band_eV": 0.89, "below_conduction_band_eV": 0.44}]}, "ground_state": {"method": "r²SCAN+rVV10", "program": "our DFT code", "energy_above_hull_meV_per_atom": 6, "magnetic_order": "none"}, "notes_on_the_results": {"notes": ["As the Fermi level rises through the gap, the defect's charge goes from +1 to 0. (+1/0) lies 0.89 eV above the valence-band top and 0.44 eV below the conduction-band bottom. No negative state was found to be stable in the gap (though the crossing (0/−1) lies only 0.11 eV inside the conduction band).", "Counting from the valence-band top, the study from r²SCAN+rVV10's energies, in HSE06's gap of 1.4 eV, has (+1/0) at 0.95 eV; (0/−1) at 1.32 eV. That puts (+1/0) 0.41 eV and (0/−1) 0.04 eV below HSE06's conduction-band bottom.", "At a charge of +1, it has 3 Mo at 1.86 to 1.89 Å. At a charge of 0, with one unpaired electron and 55% of the atoms' spin on one Mo, it has 3 Mo at 1.87 to 2.00 Å.", "The remaining notes are on the crystal's structure and ground state.", "At its size, the gap in r²SCAN+rVV10 is typically 20 to 40% too narrow, by our tests, and can be under half the real one."]}, "run_times": {"this_property": ["Our DFT code, r²SCAN DFPT permittivity and Born charges with their ground state (6 atoms, 243 k-points, further k-points of its own for the field's response): 13 s on 4 vCPUs (AMD EPYC).", "Our DFT code, RPA@r²SCAN dielectric matrix at one q-point with its ground state (6 atoms, 9 k-points, 1,038 empty bands, 150 eV screening cutoff): 28 s on 16 vCPUs (AMD EPYC).", "Our DFT code, DD-RSH-CAM single point, 2 runs (6 atoms, 243 k-points): 35 s each on 16 vCPUs (AMD EPYC).", "Our DFT code, DD-RSH-CAM's screened stand-in single point with band energies (6 atoms, 243 k-points, bands at 1 k-point): 48 s on 16 vCPUs (AMD EPYC).", "Our DFT code, r²SCAN single point, 2 runs (6 atoms): 5 s (98 k-points) and 7 s (432 k-points) on 4 vCPUs (AMD EPYC).", "Our DFT code, r²SCAN single point with band energies, 4 runs (6 atoms): from 6 s (243 k-points, bands at 4 k-points) to 13 s (300 k-points, bands at 124 k-points) on 4 vCPUs (AMD EPYC), summing to 35 s.", "Our DFT code, HSE06 single point with band energies (6 atoms, 243 k-points, bands at 1 k-point): 30 s on 16 vCPUs (AMD EPYC).", "Our DFT code, HSE06 single point (6 atoms, 243 k-points): 23 s on 16 vCPUs (AMD EPYC).", "Our DFT code, r²SCAN DFPT Γ-point phonons, permittivity and Born charges with their ground state (6 atoms, 243 k-points, further k-points of its own for the field's response): 23 s on 16 vCPUs (AMD EPYC).", "pydefect, finite-size charge corrections, 21 runs: 2 to 5 s each on 4 vCPUs, summing to 58 s.", "Its runs, timed or not, include those on the perfect crystal, and the semilocal search for the defect's structures."]}}